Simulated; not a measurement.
{"step": "Mo(N(CH3)2)2* + H* → Mo(N(CH3)2)* + HN(CH3)2*", "face": "β-Mo₂N(001)", "about": "Part of a network of reactions for the thermal atomic layer deposition of Mo2N on itself. The slab was cut from the crystal at rev-vdW-DF2's lattice (a = 4.244, c = 7.987 Å), and is 10.3 Å thick, with its lowest 67% of atoms held and Mo and N outermost. In rev-vdW-DF2 it had the lowest surface energy of 12 endings with the film's own formula, of 8 low-index faces that aren't polar, each in its smallest cell. In rev-vdW-DF2's tests of this slab with Cl, CO and an adatom, a finer k-mesh than the energies' moved an energy of adsorption by up to 0.03 eV (1.3%), a wider cell (where the site was the same) by 0.01 eV (0.4%), and more held layers by 0.01 eV (0.6%), where the percentages are of those energies' mean size. In rev-vdW-DF2 3.5% of the bulk crystal's phonon modes are imaginary, down to 125i cm⁻¹, so it may distort, though this slab didn't. By that functional's static energies this ending would take up more N wherever the film is stable, so a lone fragment here binds to a face that would probably be partly covered. Vibrations are taken on a rigid slab, so by the reduced mass the stretch of a bond to one of its N, other than H's, can be a quarter or more too low. The film is taken to be this form of the crystal, though it may grow in another, or be amorphous.", "method": "Plane-wave PAW DFT in our DFT code. rev-vdW-DF2 made the structures and vibrations, from starts that learned potentials proposed, and r²SCAN+rVV10, optB88-vdW and RPBE are single points on those structures. optB88-vdW is close kin to rev-vdW-DF2, so their agreement shows little, and RPBE has no dispersion, so it binds large fragments too weakly. A star marks what is adsorbed. Each fragment is alone in its cell on a clean face, where a film that grows is crowded and rough. Energies are electronic, with no zero-point energy unless they say so. The slab is Mo72N36, with its lowest 72 atoms held, in a cell of 1.08 nm² by 27.5 Å, with a dipole correction. Its k-mesh is 2×2 shifted for structures and 3×3 shifted for energies, which are extrapolated from a Gaussian smearing of 0.2 eV. Each energy had a search for lower electronic states. rev-vdW-DF2's also tested for a magnet, and the other methods have spin only where it found one. Wavenumbers are with the slab held still, so by the reduced mass the stretch of a bond to one of its atoms is too low, by up to about half where that atom is much the lighter. Reactants and products are each at their lowest found, and apart, from runs that aren't among those timed here. Atoms count as bonded within 1.22 times the sum of their covalent radii plus 0.1 Å, and hollows of different stacking aren't told apart.", "search": "The learned potential PET-MAD began 18 scans and 40 guesses with the bonds half made, and refined the lowest, which it also tried at 24 other places. Another learned potential climbed from 32 copies of the lowest tops. DFT tried 3 of the lowest paths, and a lower one may exist. Moves between sites and conformers are taken to be faster than the step. One calculator jumped between all these structures, which is the likely cause of any warning on its trajectory's energy.", "known_errors": ["Against 15 barriers of small molecules on Ru, Rh, Ir and NiAl, derived from measurements (three are those of functionals that match molecular beams, one of them RPBE), the mean absolute error was 0.41 eV (46% of the mean size) in rev-vdW-DF2, 0.50 (55%) in r²SCAN+rVV10, 0.35 (39%) in optB88-vdW and 0.16 (18%) in RPBE. On average rev-vdW-DF2 put the 7 from the gas 0.56 eV (77%) too low, the 5 splittings on the surface 0.29 eV (31%) too low and the 3 recombinations 0.28 eV (22%) too high. In rev-vdW-DF2, 29 differences between them of over 0.2 eV (0.87 on average) were 58% off, and 86% had the right sign. So rev-vdW-DF2 missed our pass mark (0.2 eV and 25%, with differences under 50% off and 85% right in sign). RPBE met it. Trends between faces are barely tested. No measured case had a halogen, a precursor or a large ligand, or was on Mo or a silicide.", "In all 26 whole reactions that were checked against tabulated enthalpies (of metal halides, carbonyls and RuO₄), all four methods put the way from the gaseous precursor to the film too far uphill, by a mean 1.6 to 1.9 eV a molecule (47% to 57% of the mean size). Their spread doesn't show this error, and how it's shared among the steps is unknown.", "A random 162 steps were searched again on PET-MAD alone, about three times as hard and from another seed. In rev-vdW-DF2 its top was over 0.1 eV lower (about 14% of a typical barrier) in 24, and that much higher in 11. Only 10 of the lower ones were converged saddles that lead to the products, and those were at most 0.5 eV lower.", "As a test of the program alone, VASP made r²SCAN+rVV10 single points on the same structures for 1099 steps of smaller fragments without spin. Its barriers differed from our DFT code's by a mean 0.004 eV (0.6% of their mean size), and by at most 0.03."], "outcome": "The top is a saddle that was converged on DFT's forces, with a negative curvature along its mode. DFT relaxations from its two sides gave the structures before and after it. Those could stop at 0.05 eV/Å, so either may be a shelf and no true minimum. It's the highest point of a path of several stages, not all of which DFT followed.", "top_above_the_reactants_eV": {"rev-vdW-DF2": 1.58, "r²SCAN+rVV10": 1.59, "optB88-vdW": 1.6, "RPBE": 1.5, "range": "0.10 eV, 6% of their mean size (0.02 eV without RPBE)"}, "reaction_energy_eV": {"rev-vdW-DF2": 0.99, "r²SCAN+rVV10": 1.07, "optB88-vdW": 0.97, "RPBE": 0.72, "range": "0.35 eV, 37% of their mean size (0.10 eV without RPBE)", "signs": "agree"}, "rates": {"about": "By transition-state theory, at kT/h over the highest in free energy of the top and the two sides, with no tunnelling, diffusion or count of equivalent paths. Where two fragments meet, a constant is per site, and is to be multiplied by both coverages. The adsorbate's atoms vibrate harmonically on a rigid slab, with imaginary modes and those under 50 cm⁻¹ raised to that, which understates the entropy of what is loosely bound.", "°C": [200, 300, 400], "forward": {"rev-vdW-DF2_zero_point_change_to_the_top_eV": 0.16, "rev-vdW-DF2_prefactor_over_the_top_at_300_°C_per_s": "1.9e+13", "log10_rate_constant_per_s": {"rev-vdW-DF2": [-5.2, -2.0, 0.3], "r²SCAN+rVV10": [-5.3, -2.1, 0.2], "optB88-vdW": [-5.5, -2.2, 0.1], "RPBE": [-4.4, -1.3, 0.9], "range": [1.1, 0.9, 0.8], "range_without_RPBE": [0.3, 0.2, 0.2]}}, "backward": {"rev-vdW-DF2_zero_point_change_to_the_top_eV": -0.06, "rev-vdW-DF2_prefactor_over_the_top_at_300_°C_per_s": "3.3e+12", "log10_rate_constant_per_s": {"rev-vdW-DF2": [6.9, 7.9, 8.6], "r²SCAN+rVV10": [7.6, 8.5, 9.1], "optB88-vdW": [6.3, 7.4, 8.2], "RPBE": [4.9, 6.3, 7.2], "range": [2.7, 2.2, 1.9], "range_without_RPBE": [1.3, 1.1, 0.9]}}}, "in_rev-vdW-DF2": {"apart": {"Mo(N(CH3)2)2*": "Mo to 4 Mo; N to 1 Mo (×2)", "H*": "H to 4 Mo", "Mo(N(CH3)2)*": "Mo to 4 Mo; N to 1 Mo", "HN(CH3)2*": "N to 1 Mo"}, "along_the_path": {"before": {"eV_against_the_top_on_the_structures_mesh": -0.69, "parting_Mo1–N15_Å": 2.25, "forming_N15–H20_Å": 1.04, "bonded": "Mo to 4 Mo; N to 1 Mo"}, "top": {"eV_against_the_top_on_the_structures_mesh": 0.0, "parting_Mo1–N15_Å": 2.67, "forming_N15–H20_Å": 1.04, "bonded": "Mo to 5 Mo; N to 1 Mo (×2)"}, "after": {"eV_against_the_top_on_the_structures_mesh": -0.15, "parting_Mo1–N15_Å": 3.23, "forming_N15–H20_Å": 1.04, "bonded": "Mo to 5 Mo; N to 1 Mo (×2)"}}, "at_the_top": {"bonds_to_the_slab_Å": {"Mo1–Mo(s)": [2.28, 2.63, 2.64, 2.92, 3.28], "N6–Mo(s)": [2.21], "N15–Mo(s)": [2.48]}, "own_bonds_Å": {"Mo1–N6": 2.15, "C2–N6": 1.47, "N6–C7": 1.47, "C11–N15": 1.47, "N15–C16": 1.47}, "bader_charge_e": -0.1, "bader_charges_e": {"Mo1": 0.45, "C2": 0.31, "N6": -1.09, "C7": 0.3, "C11": 0.27, "N15": -1.04, "C16": 0.3}, "work_function_eV": {"clean": 4.15, "with_it": 3.02}, "d_band_centre_of_the_bonded_atoms_when_clean_eV": -0.33, "largest_move_of_a_slab_atom_Å": 0.19, "wavenumbers_cm-1": "91i 69 75 92 99 111 136 159 169 188 202 219 249 271 274 280 293 299 416 421 502 822 906 927 985 1016 1046 1067 1104 1109 1115 1159 1193 1197 1355 1373 1380 1391 1396 1407 1414 1423 1426 1432 1433 1438 1478 2715 2847 2852 2887 2897 2910 2916 2984 2988 3007 3008 3012 3058", "structure_Å": "Mo1 0.00 0.00 1.22; C2 2.67 -0.33 2.80; H3 2.87 0.65 2.34; H4 3.63 -0.89 2.85; H5 2.31 -0.17 3.83; N6 1.67 -1.08 2.02; C7 1.36 -2.31 2.76; H8 2.28 -2.92 2.88; H9 0.60 -2.90 2.24; H10 0.99 -2.07 3.78; C11 -1.89 0.79 3.04; H12 -0.99 0.16 3.28; H13 -2.64 0.18 2.51; H14 -2.29 1.09 4.03; N15 -1.52 1.96 2.23; C16 -0.69 2.92 2.97; H17 -1.15 3.18 3.93; H18 0.31 2.48 3.14; H19 -0.55 3.82 2.36; H20 -2.39 2.43 1.91; Mo(s) 0.37 0.22 -2.02; Mo(s) 1.83 1.72 -0.28; Mo(s) -1.15 -1.33 -0.23; Mo(s) 1.88 -1.20 -0.17; Mo(s) -1.17 1.87 -0.23"}}, "run_times": ["a search for a fragment's poses with the learned potential PET-MAD (127 atoms): 1,287 s on 16 vCPUs (AMD EPYC).", "a search for a step's saddles with the learned potential PET-MAD (128 atoms): 4,896 s on 16 vCPUs (Intel Xeon).", "rev-vdW-DF2 search for a saddle and its ends in our DFT code, with the learned potential PET-MAD choosing the steps, 2 runs (128 atoms): 912 to 2,746 s each on 16 vCPUs (AMD EPYC).", "rev-vdW-DF2 relaxation of a slab in our DFT code (108 atoms): 56 s on 16 vCPUs (AMD EPYC).", "rev-vdW-DF2 single point on a slab in our DFT code, with a search for lower electronic states, 3 runs (108 to 128 atoms): 31 to 1,487 s each on 16 vCPUs (AMD EPYC, Intel Xeon).", "r²SCAN+rVV10 single point on a slab in our DFT code, with a search for lower electronic states, 2 runs (108 to 128 atoms): 227 to 787 s each on 16 vCPUs (AMD EPYC, Intel Xeon).", "optB88-vdW single point on a slab in our DFT code, with a search for lower electronic states, 2 runs (108 to 128 atoms): 95 to 175 s each on 16 vCPUs (Intel Xeon).", "RPBE single point on a slab in our DFT code, with a search for lower electronic states, 2 runs (108 to 128 atoms): 94 to 122 s each on 16 vCPUs (AMD EPYC, Intel Xeon).", "searches for saddles and their ends with a learned potential, and not DFT (128 atoms): 21 s on one shared H100.", "rev-vdW-DF2 force constants of an adsorbate by finite differences in our DFT code, 4 runs (128 atoms): 743 to 2,124 s each on 16 vCPUs (AMD EPYC, Intel Xeon)."]}